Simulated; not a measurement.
{"formula": "Sc2S3", "space_group": "P-1", "property": "point defect", "of": {"defect": "P on S's site", "site": ["S", "2i", 0.0086, 0.7069, 0.8806]}, "method": {"name": "r²SCAN supercell at one k-point, searched from several starting structures in PBEsol, corrected for its size, and set against HSE06's band edges", "program": "VASP 6.6.1, with our DFT code for the band edges and the permittivity, and pydefect 0.10.1 for the correction", "known_error": "Twenty-four acceptors' levels were 0.26 eV from measured ones on average, and mostly too deep; formation energies were 0.5 eV off for Schottky and Frenkel pairs, nearly all in halides, and a like calculation of neutral oxygen vacancies was 0.8 eV off."}, "notes": ["The remaining notes are on the crystal's structure and ground state.", "The gap in r²SCAN is typically 20 to 30% too narrow, by our tests."], "caution": "Some of these results are doubtful; see the notes after them.", "structure": {"cell": {"a": 6.41, "b": 6.409, "c": 12.266, "alpha": 79.98, "beta": 85.02, "gamma": 60.04}, "sites": [["Sc", "1a", 0, 0, 0], ["Sc", "1g", 0, 0.5, 0.5], ["Sc", "2i", 0.3324, 0.3327, 0], ["Sc", "2i", 0.3329, 0.8409, 0.4778], ["Sc", "2i", 0.3349, 0.7474, 0.7531], ["S", "2i", 0.0086, 0.7069, 0.8806], ["S", "2i", 0.0258, 0.1134, 0.6186], ["S", "2i", 0.3214, 0.4858, 0.6185], ["S", "2i", 0.3335, 0.0309, 0.8806], ["S", "2i", 0.343, 0.6171, 0.1213], ["S", "2i", 0.3467, 0.218, 0.3815]], "relaxed_in": "r²SCAN", "starting_structure": "a guess, made by putting other elements into another crystal's structure, and relaxing or resizing it with learned potentials"}, "values": {"host_band_gap_eV": 2.23, "stable_charges": [1, 0, -1], "transition_levels": [{"charges": "+1/0", "above_valence_band_eV": 0.47, "below_conduction_band_eV": 1.76}, {"charges": "0/-1", "above_valence_band_eV": 0.66, "below_conduction_band_eV": 1.57}], "formation_energy_with_fermi_level_at_valence_band_top_eV": {"+1": 1.29, "0": 1.76, "-1": 2.42}, "formation_energy_with_fermi_level_in_mid_gap_eV": 1.3, "growth_for_these_energies": {"favours_the_defect": "most", "chemical_potentials_from_elements_at_0_K_eV": {"P": 0.0, "S": -1.38}, "in_equilibrium_with": ["elemental P", "solid Sc₆P₅S from Alexandria"]}, "unpaired_electrons": {"+1": 0, "0": 1, "-1": 0}, "capture_of_a_carrier": {"charge_before": 0, "captures": "electron", "zero_phonon_line_eV": 1.57, "relaxation_energy_eV": 0.46, "mean_phonon_energy_meV": 36, "huang_rhys_factor": 12.7, "classical_barrier_to_nonradiative_capture_eV": 0.66, "emission_peak_if_radiative_eV": 1.11, "emission_width_at_300_K_eV": 0.39}}, "ground_state": {"method": "r²SCAN", "program": "our DFT code", "energy_above_hull_meV_per_atom": 12, "magnetic_order": "none"}, "notes_on_the_results": {"notes": ["Charges from +1 to −1 were calculated, in a supercell of 60 atoms whose images lie 11.1 Å apart. There, at one mean-value k-point, away from Γ, VASP relaxed eleven defect structures with PBEsol, and then, with r²SCAN, the best at each charge that the defect held. A relaxation stops, often at its first step in the second functional, once it is predicted to gain under 4 meV more in the first or 8 meV in the second, and that gain is counted. One that runs out of steps may have up to 50 meV left. The size correction (after Kumagai and Oba) uses a static permittivity of 19 to 20 by axis. Of three sites it is on the one that is lowest at a charge of −1, by 0.07 and 0.24 eV in PBEsol. Its other charges were started only there, and on another site its levels may differ. Of the six sites that S has, only three were calculated.", "Aligned by the mean electrostatic potential, HSE06's valence-band top lies 0.30 eV below r²SCAN's, and its conduction-band bottom 0.32 eV above r²SCAN's, whose gap is 1.61 eV with the supercell's settings. Unless it is said below, a deep level stays put while those edges move, so its depth changes by that edge's shift.", "At a charge of −1, it has 4 Sc at 2.54 to 2.57 Å, where S had 4 Sc at 2.55 to 2.62 Å. At a charge of 0, with one unpaired electron and 55% of the atoms' spin on one P, it has 4 Sc at 2.63 to 2.67 Å, where S had 4 Sc at 2.55 to 2.62 Å. At a charge of +1, it has 1 S at 2.25 Å and 4 Sc at 2.49 to 2.73 Å, where S had 4 Sc at 2.55 to 2.62 Å, and lies 0.6 Å off the site, and one S atom has moved 0.8 Å towards the defect's site.", "At a charge of 0 the defect can capture an electron from the conduction-band bottom, which frees 1.57 eV. The atoms then move, by 1.6 amu^½ Å in mass-weighted distance, and give 0.46 eV to phonons, so the emission peaks at 1.11 eV. Of that relaxation, 0.15 eV is the correction for the cell's size, mostly for the ions' polarisation beyond it. The motion and its forces are only those within the cell. By the forces that set off that motion, the phonons' mean energy is 36 meV, and so the Huang–Rhys factor is 13. That makes the band 0.31 eV wide at half its height in the cold, and 0.39 eV at 300 K. The two states' parabolas cross 0.66 eV up, which is the classical barrier to capture without light. Any error in HSE06's gap passes into these energies. Stiff modes rule the phonons' mean energy, so the Huang–Rhys factor is a lower bound. In our tests in GaN, this method's emission peaks were 0.15 to 0.9 eV too low.", "The charge 0 is stable by only 0.10 eV, which is within this method's error, so it may not be stable at all. Only the nearest neighbours are listed, so longer bonds may be left out.", "The remaining notes are on the crystal's structure and ground state.", "The crystal lies 12 meV per atom above another structure of this formula, one from the Materials Project in space group Fddd."]}, "run_times": {"this_property": ["Our DFT code, r²SCAN single point (20 atoms, 24 k-points): 12 s on 4 vCPUs (AMD EPYC).", "Our DFT code, HSE06 single point with band energies (20 atoms, 30 k-points, bands at 5 k-points): 3.9 min on 32 vCPUs (AMD EPYC).", "Our DFT code, r²SCAN single point with band energies (20 atoms, 60 k-points, bands at 4 k-points): 14 s on 16 vCPUs (AMD EPYC).", "Our DFT code, r²SCAN DFPT Γ-point phonons, permittivity and Born charges with their ground state (20 atoms, 40 k-points, further k-points of its own for the field's response): 1.8 min on 16 vCPUs (AMD EPYC).", "pydefect, finite-size charge corrections, 17 runs: 2 to 4 s each on 4 vCPUs (AMD EPYC), summing to 47 s.", "Its runs, timed or not, include those on the perfect crystal, and any on an element, but not those behind its hull of competing phases."]}}